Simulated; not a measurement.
{"series": "The size of Sc on a site of Al in metals", "what_changes": "the host", "about": "These values are gathered from the members' own records, and the series may have further members that aren't given here. A pair of members is compared in the methods that have both. The methods disagree on it if two put it in opposite orders, each by more than any stated margin, and it's otherwise too close to tell if one is within that margin. Signs are counted likewise. A percentage is null where the mean size is within the margin. Agreement between methods doesn't show that they're right.", "quantities": [{"quantity": "the relaxation volume, in Å³", "methods_and_checks": ["Plane-wave PAW DFT, from supercells' stresses, with each method on its own lattice. On about 4×4×4 k-points the main method (PBEsol, or RPBE in Fe, Co and Ni) missed 63 measured volumes of solutes and vacancies in elemental metals by just over 25% of their mean size on average, with every clear sign right, which narrowly fails a mark that was set beforehand. It was worst in iron and for both vacancies that were checked, whose contractions came out about twice the measured ones. No compound was checked. The series' departures from straight lines depend on the k-mesh, and are unsure."], "members": [{"member": "B2 NiAl", "PBEsol": 6.9, "r²SCAN": 7.4, "RPBE": 7.9}, {"member": "B2 RuAl", "PBEsol": 5.6, "r²SCAN": 6.2, "RPBE": 6.5}, {"member": "L1₂ Al3Sc", "PBEsol": 11.1, "r²SCAN": 11.7, "RPBE": 12.5}, {"member": "θ-phase CuAl2", "PBEsol": 5.5, "r²SCAN": 7.2, "RPBE": 6.8}], "agreement": {"margin": 0.7, "all methods": {"on_each_member's_sign": {"agree": 4, "disagree": 0}, "on_each_pair's_order": {"agree": 4, "disagree": 0, "too_close_to_tell": 2}}, "r²SCAN against PBEsol": {"on_each_member's_sign": {"agree": 4, "disagree": 0}, "on_each_pair's_order": {"agree": 4, "disagree": 0, "too_close_to_tell": 2}, "mean_difference": 0.85, "mean_absolute_difference_as_percent_of_the_mean_size": 11.7, "mean_absolute_difference_in_changes_between_members_as_percent_of_their_mean_size": 19.9}, "RPBE against PBEsol": {"on_each_member's_sign": {"agree": 4, "disagree": 0}, "on_each_pair's_order": {"agree": 5, "disagree": 0, "too_close_to_tell": 1}, "mean_difference": 1.15, "mean_absolute_difference_as_percent_of_the_mean_size": 15.8, "mean_absolute_difference_in_changes_between_members_as_percent_of_their_mean_size": 9.9}}}]}